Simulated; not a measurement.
{"formula": "TlBiS2", "space_group": "R-3m", "property": "relaxed structure and ground state", "method": {"name": "r²SCAN", "program": "dft", "spin_orbit_shift_from": {"band gap": "r²SCAN+SOC", "formation energy": "r²SCAN+SOC"}, "in_general": "The crystal is relaxed with density functional theory in a plane-wave PAW code, using r²SCAN, a meta-GGA functional, with spin. DFT starts from a learned potential's guess (PET-MAD or PET-OMat) where that lies near the starting structure, and from the starting structure too where the guess goes far. A few collinear magnetic orders are tried wherever a moment survives, and the relaxation keeps the starting symmetry unless such an order lowers it. All this is at 0 K, for perfectly ordered crystals, without zero-point energy, spin–orbit coupling, a Hubbard U or long-range dispersion forces."}, "values": {"volume_Å3_per_atom": 27.32, "density_g_per_cm3": 7.26, "formation_energy_eV_per_atom": -0.492, "cohesive_energy_eV_per_atom": 3.06, "band_gap_eV": 0.72, "least_direct_gap_eV": 0.72, "formation_energy_with_spin_orbit_eV_per_atom": -0.37, "band_gap_with_spin_orbit_eV": 0.2, "magnetic_order": "none"}, "structure": {"cell": {"a": 4.121, "c": 22.289}, "sites": [["Tl", "3a", 0, 0, 0], ["Bi", "3b", 0, 0, 0.5], ["S", "6c", 0, 0, 0.2368]], "relaxed_in": "r²SCAN", "starting_structure": "a measured one from the Crystallography Open Database", "before_relaxation": {"space_group": "R-3m", "cell": {"a": 4.104, "c": 21.872}, "sites": [["Tl", "3a", 0, 0, 0], ["Bi", "3b", 0, 0, 0.5], ["S", "6c", 0, 0, 0.2376]]}}, "measured": ["Measured at 295 K: a = 4.104 Å and c = 21.872 Å (Teske and Bensch, Acta Crystallographica E, 2006; COD 2209681). The relaxed volume is 2.8% larger. In the measured cell, the relaxed fractional coordinates put every atom within 0.02 Å of its measured place."], "notes_on_the_results": {"notes": ["Relaxed TlBiS₂: space group R-3m, 4 atoms in the primitive cell, 27.32 Å³ per atom, 7.26 g/cm³", "Neighbours: Tl has 6 S at 3.21 Å [TlS₆ octahedron, angles 80 to 100°]. Bi has 6 S at 2.85 Å [BiS₆ octahedron]. S has 3 Bi at 2.85 Å and 3 Tl at 3.21 Å.", "Formation energy: −0.492 eV per atom, from hcp Tl (space group P6_3/mmc), rhombohedral Bi (space group R-3m) and orthorhombic S₈ (space group Fddd).", "Magnetism: no moments survive from a start with parallel spins.", "Band gap (r²SCAN): 0.72 eV, direct, at Γ.", "Band gap in r²SCAN, with spin–orbit coupling: 0.20 eV, against 0.72 eV without it. With it the gap is direct, or nearly so. The gaps alone don't show whether the coupling has inverted the bands.", "In r²SCAN the coupling raises the formation energy by 0.122 eV per atom, to −0.370."]}, "run_times": {"this_calculation": ["r²SCAN single point, 2 runs (4 atoms): 4 s (100 k-points, spin-polarised) and 4 s (108 k-points) on 4 vCPUs (Intel Xeon).", "r²SCAN relaxation, 2 runs (4 atoms): 5 s (196 k-points, 4 steps) and 8 s (392 k-points, 5 steps) on 4 vCPUs (Intel Xeon).", "r²SCAN single point with band energies, 2 runs (4 atoms, 242 k-points): 4 s (bands at 14 k-points) and 8 s (bands at 150 k-points) on 4 vCPUs (Intel Xeon).", "r²SCAN+SOC single point with band energies (4 atoms, 108 k-points, bands at 8 k-points): 5 s on 4 vCPUs (Intel Xeon).", "r²SCAN+SOC single point with band energies (4 atoms, 108 k-points, with a search for the band edges over many further k-points): 7 s on 16 vCPUs (Intel Xeon).", "Together these used 4.4 vCPU-minutes."]}}